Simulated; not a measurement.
{"formula": "BaSrInNbO6", "space_group": "F-43m", "property": "electronic permittivity and Born charges", "method": {"name": "HSE06 perturbation theory, with the ions held, on the structure from r²SCAN", "program": "dft", "known_error": "In our tests of HSE06 on 19 crystals without moments, the electronic permittivity was typically 2% from the measured one, and at worst 35% too low."}, "notes": ["The indices and the reflectance, at normal incidence, hold well below the gap and above the vibrations, and the polarisability is by Clausius and Mossotti's relation.", "Tensors have x along a and y in the plane of a and b, and a Born tensor is that of the atom at its site's listed position, with a row for each direction of the field.", "The remaining notes are on the crystal's structure and ground state.", "In a wide-gap oxide of Ti, V, Nb, Ta, Mo or W, the gap in r²SCAN is typically 0 to 15% below the measured edge of absorption, by our tests."], "caution": "Some of these results are doubtful; see the notes after them.", "values": {"electronic_permittivity": 4.18, "refractive_index": 2.04, "principal_refractive_indices": [2.044, 2.044, 2.044], "birefringence": 0.0, "reflectance_below_the_gap": 0.118, "electronic_polarisability_Å3_per_formula_unit": 17.2, "electronic_permittivity_tensor": [[4.18, 0, 0], [0, 4.18, 0], [0, 0, 4.18]], "born_charges_e": [{"site": "Ba", "mean": 2.74}, {"site": "Sr", "mean": 2.59}, {"site": "In", "mean": 4.14}, {"site": "Nb", "mean": 6.65}, {"site": "O", "mean": -2.69, "tensor": [[-4.28, 0, 0], [0, -1.89, 0.1], [0, 0.1, -1.89]]}]}, "structure": {"cell": {"a": 8.243}, "sites": [["Ba", "4a", 0, 0, 0], ["Sr", "4b", 0.5, 0.5, 0.5], ["In", "4c", 0.25, 0.25, 0.25], ["Nb", "4d", 0.75, 0.75, 0.75], ["O", "24g", 0.5096, 0.25, 0.25]], "relaxed_in": "r²SCAN", "starting_structure": "a calculated one from the Materials Project"}, "ground_state": {"method": "r²SCAN", "program": "dft", "energy_above_hull_meV_per_atom": 23, "magnetic_order": "none"}, "notes_on_the_results": {"notes": ["The structure's stability wasn't tested in HSE06. In r²SCAN a vibration at Γ is imaginary, at 123i cm⁻¹."]}, "run_times": {"this_property": ["HSE06 single point (10 atoms, 16 k-points): 6 s on 16 vCPUs (AMD EPYC).", "HSE06 DFPT permittivity and Born charges with their ground state (10 atoms, 16 k-points, further k-points of its own for the field's response): 30 s on 16 vCPUs (AMD EPYC).", "Together these used 9.6 vCPU-minutes."]}}